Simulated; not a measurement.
{"formula": "LaTa3O9", "space_group": "Pnma", "property": "point defect", "of": {"defect": "W on Ta's site", "site": ["Ta", "4a", 0, 0, 0]}, "method": {"name": "r²SCAN supercell at one k-point, searched from several starting structures in PBEsol, relaxed in VASP, given its energies by single points in our DFT code, corrected for its size, and set against HSE06's band edges", "program": "VASP 6.6.1 for the supercells' structures, with our DFT code for their energies, our DFT code for the band edges and the permittivity, and pydefect 0.10.1 for the correction", "known_error": "Twenty donors' levels were 0.15 eV from measured ones on average, but the seven deeper than 0.1 eV were 0.4 off and the worst 1.4; formation energies were 0.5 eV off for Schottky and Frenkel pairs, nearly all in halides, and a like calculation of neutral oxygen vacancies was 0.8 eV off. All those tests but the oxygen vacancies' had VASP's energies for the supercells, and not our DFT code's. The cells weren't relaxed again in our DFT code, which would usually change the energies only slightly. A capture's relaxation and emission peak are more sensitive to that."}, "notes": ["Charges from +1 to −3 were calculated, in a supercell of 104 atoms whose images lie 10.1 Å apart. There, at one mean-value k-point, away from Γ, VASP relaxed 22 defect structures with PBEsol, and then, with r²SCAN, the best at each charge that the defect held. A relaxation stops, often at its first step in the second functional, once it is predicted to gain under 4 meV more in the first or 8 meV in the second, and that gain is counted. One that runs out of steps may have up to 50 meV left. The size correction (after Kumagai and Oba) uses a static permittivity taken as 30 to over 200 by axis. In our DFT code's perturbation theory with r²SCAN a polar vibration is too near zero in frequency to fix the permittivity, and that vibration is taken as real and very soft. Of two sites it is on the one that is lowest at a charge of +1, by 0.00 eV in PBEsol. Its other charges were started only there, and on another site its levels may differ.", "Spin–orbit coupling is left out, though it is strong in the 5d shell of W, so any level or spin that involves that shell is less sure.", "The remaining notes are on the crystal's structure and ground state.", "In a wide-gap oxide of Ti, V, Nb, Ta, Mo or W, the gap in r²SCAN is typically 0 to 15% below the measured edge of absorption, by our tests."], "caution": "Some of these results are doubtful; see the notes after them.", "values": {"host_band_gap_eV": 4.29, "stable_charges": [1, 0, -1, -2], "further_charges_may_be_stable": true, "transition_levels": [{"charges": "+1/0", "above_valence_band_eV": 3.27, "below_conduction_band_eV": 1.02}, {"charges": "0/-1", "above_valence_band_eV": 3.63, "below_conduction_band_eV": 0.66}, {"charges": "-1/-2", "above_valence_band_eV": 4.09, "below_conduction_band_eV": 0.21}], "formation_energy_with_fermi_level_at_valence_band_top_eV": {"+1": -2.82, "0": 0.46, "-1": 4.09, "-2": 8.17}, "formation_energy_with_fermi_level_in_mid_gap_eV": -0.67, "growth_for_these_energies": {"favours_the_defect": "most", "chemical_potentials_from_elements_at_0_K_eV": {"W": -0.01, "Ta": -3.06}, "in_equilibrium_with": ["solid LaTa₇O₁₉ from the Materials Project", "solid WO₂ from the Materials Project", "solid La₇Ta₃W₄O₃₀ from the Materials Project"]}, "unpaired_electrons": {"+1": 0, "0": 1, "-1": 2, "-2": 3}, "capture_of_a_carrier": {"charge_before": 0, "captures": "hole", "zero_phonon_line_eV": 3.27, "relaxation_energy_eV": null, "mean_phonon_energy_meV": null, "huang_rhys_factor": null, "classical_barrier_to_nonradiative_capture_eV": null, "emission_peak_if_radiative_eV": null, "emission_width_at_300_K_eV": null}}, "structure": {"cell": {"a": 6.589, "b": 7.685, "c": 12.528}, "sites": [["La", "4c", 0.0486, 0.25, 0.5231], ["Ta", "4a", 0, 0, 0], ["Ta", "8d", 0.2188, 0.0022, 0.2836], ["O", "4c", 0.1918, 0.25, 0.3186], ["O", "4c", 0.2938, 0.25, 0.7959], ["O", "4c", 0.4364, 0.25, 0.5204], ["O", "8d", 0.0271, 0.0327, 0.1565], ["O", "8d", 0.0899, 0.017, 0.6657], ["O", "8d", 0.2165, 0.5278, 0.4568]], "relaxed_in": "r²SCAN", "starting_structure": "a measured one from the Crystallography Open Database"}, "ground_state": {"method": "r²SCAN", "program": "our DFT code", "energy_above_hull_meV_per_atom": 0, "magnetic_order": "none"}, "notes_on_the_results": {"notes": ["Aligned by the mean electrostatic potential, HSE06's valence-band top lies 0.69 eV below r²SCAN's, and its conduction-band bottom 0.33 eV above r²SCAN's, whose gap is 3.28 eV with the supercell's settings. These values leave out spin–orbit coupling, which narrows the ground state's gap by 0.03 eV. Unless it is said below, a deep level stays put while those edges move, so its depth changes by that edge's shift.", "The formation energies and levels are from single points in our DFT code with r²SCAN, at the same k-point, on the structures that VASP relaxed: the perfect cell's and the defect's at charges of +1, 0, −1, −2 and −3. The elements' energies are our DFT code's too, as the chemical potentials are. The structures, the spins, the orbitals that decide which states count and the relaxation that follows a capture are VASP's. So are r²SCAN's own gap and band edges above, and the energy by which the perfect crystal traps a carrier, which therefore compares only roughly with the energies here.", "At a charge of +1, it has 6 O at 1.89 to 1.95 Å, where Ta had 6 O at 1.96 to 1.98 Å. At a charge of 0, with one unpaired electron and 82% of the atoms' spin on one W, it has 6 O at 1.88 to 1.99 Å, where Ta had 6 O at 1.96 to 1.98 Å. At a charge of −1, with two unpaired electrons and 79% of the atoms' spin on one W, it has 6 O at 1.98 to 2.03 Å, where Ta had 6 O at 1.96 to 1.98 Å. At a charge of −2, with three unpaired electrons and 70% of the atoms' spin on one W, it has 6 O at 2.01 to 2.04 Å, where Ta had 6 O at 1.96 to 1.98 Å.", "At a charge of 0 the defect can capture a hole from the valence-band top, which frees 3.27 eV. The energy that the atoms then give to phonons is too sensitive to the small forces that were left on the initial structure, so it isn't given, and nor is what follows from it. Any error in HSE06's gap passes into these energies. Transitions within W's own d or f shells weren't calculated. The hole is taken from its band's edge, though by this method it first traps itself in this crystal, by 0.54 eV, which would lower the zero-phonon line by as much.", "Where W has a partly filled d or f shell, its levels are less sure, since r²SCAN misplaces such a shell. At a charge of −3 a state with four unpaired electrons lay lowest in PBEsol, but had some of its charge in a band. So the one that was kept, with no unpaired electrons, may be an excited state, and that charge more stable than it seems. That near the conduction-band bottom, and at so high a charge, (−1/−2) may not lie in the gap at all, given the error of the correction for the cell's size.", "With the Fermi level at the valence-band top, the formation energy is 13.75 eV at a charge of −3. By these runs that charge is never stable, and in a larger cell the defect may not keep it.", "O₂ is taken as no richer than at 1000 K and 1 bar, and all else is at 0 K. With the Fermi level less than 2.82 eV above the valence-band top, or less than 0.21 eV below the conduction-band bottom, its energy is below zero, so it would form until it had pushed the Fermi level back.", "The level (−1/−2) lies inside r²SCAN's own conduction band, and would leave the gap if it moved with that edge to HSE06's. Each charge's spin was chosen at a k-point that splits degenerate levels, and in PBEsol unless another came close there, so a higher one may be the true one. Only the nearest neighbours are listed, so longer bonds may be left out. In such a compound of Ta, HSE06's gap may be too wide as well as too narrow, and the levels' depths err with it. The edges' error also passes into the formation energies of charged states, and of those with a shallow or localised carrier.", "Another form of this crystal is 4 meV per atom lower, so this one may be unstable to a distortion that this supercell can't hold."]}, "run_times": {"this_property": ["Our DFT code, r²SCAN single point (52 atoms, 18 k-points): 13 s on 16 vCPUs (AMD EPYC).", "Our DFT code, r²SCAN single point, 6 runs (104 atoms, 1 k-point): from 32 s (charged cell) to 5.3 min (spin-polarised) on 4 vCPUs (Intel Xeon), summing to 16 min.", "Our DFT code, HSE06 single point (52 atoms, 8 k-points): 3.9 min on 16 vCPUs (AMD EPYC).", "Our DFT code, r²SCAN single point with band energies (52 atoms, 32 k-points, bands at 4 k-points): 14 s on 16 vCPUs (AMD EPYC).", "Our DFT code, r²SCAN DFPT Γ-point phonons, permittivity and Born charges with their ground state (52 atoms, 18 k-points, further k-points of its own for the field's response): 5.3 min on 16 vCPUs (AMD EPYC).", "Our DFT code, r²SCAN DFPT Γ-point phonons with their ground state (52 atoms, 72 k-points): 11 min on 16 vCPUs (AMD EPYC).", "pydefect, finite-size charge corrections, 27 runs: 2 to 5 s each on 4 vCPUs (AMD EPYC), summing to 93 s.", "Its runs, timed or not, include those on the perfect crystal, and any on an element, but not those behind its hull of competing phases."]}}